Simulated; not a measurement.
{"series": "Defects on Ge's site in rutile GeO2, at a charge of −1, as scatterers of heat", "what_changes": "the guest", "about": "These values are gathered from the members' own records, and the series may have further members that aren't given here. A pair of members is compared in the methods that have both. The methods disagree on it if two put it in opposite orders, each by more than any stated margin, and it's otherwise too close to tell if one is within that margin. Signs are counted likewise. A percentage is null where the mean size is within the margin. Agreement between methods doesn't show that they're right.", "quantities": [{"quantity": "the thermal resistivity that 1e20 defects per cm³ add at 300 K, in m K/kW", "methods_and_checks": ["Each value is from VASP's force constants in that method, our T-matrix for one defect, and phono3py's Boltzmann equation, with our own sum over the three lowest branches. HSE06 and PBEsol take part of their force constants from r²SCAN, so the three aren't independent. Scattering by free carriers is left out, and for dopants that give them the measured added resistivity is typically four times r²SCAN's. For other impurities r²SCAN's is typically off by a factor of 1.6, either way. Both missed our pass mark of 1.5. Defects nearly always lower the conductivity, so the tally of signs says little here."], "members": [{"member": "Al", "r²SCAN": 1.43, "HSE06": 1.43, "PBEsol": 1.76}, {"member": "Ga", "r²SCAN": 0.723, "HSE06": 0.807, "PBEsol": 0.868}, {"member": "Y", "note": "It's rough in r²SCAN and PBEsol, for a reason that its own record gives.", "r²SCAN": 6.37, "HSE06": 6.56, "PBEsol": 6.71}, {"member": "In", "r²SCAN": 5.27, "HSE06": 5.11, "PBEsol": 5.97}], "agreement": {"all methods": {"on_each_member's_sign": {"agree": 4, "disagree": 0}, "on_each_pair's_order": {"agree": 6, "disagree": 0}}, "HSE06 against r²SCAN": {"on_each_member's_sign": {"agree": 4, "disagree": 0}, "on_each_pair's_order": {"agree": 6, "disagree": 0}, "mean_difference": 0.0285, "mean_absolute_difference_as_percent_of_the_mean_size": 3.1, "mean_absolute_difference_in_changes_between_members_as_percent_of_their_mean_size": 5.5}, "PBEsol against r²SCAN": {"on_each_member's_sign": {"agree": 4, "disagree": 0}, "on_each_pair's_order": {"agree": 6, "disagree": 0}, "mean_difference": 0.379, "mean_absolute_difference_as_percent_of_the_mean_size": 11.0, "mean_absolute_difference_in_changes_between_members_as_percent_of_their_mean_size": 8.1}}}, {"quantity": "the fall in the conductivity, as a mean over directions, at 300 K with 1e20 defects per cm³, in per cent", "methods_and_checks": ["Each value is from VASP's force constants in that method, our T-matrix for one defect, and phono3py's Boltzmann equation, with our own sum over the three lowest branches. HSE06 and PBEsol take part of their force constants from r²SCAN, so the three aren't independent. Scattering by free carriers is left out, and for dopants that give them the measured added resistivity is typically four times r²SCAN's. For other impurities r²SCAN's is typically off by a factor of 1.6, either way. Both missed our pass mark of 1.5. Defects nearly always lower the conductivity, so the tally of signs says little here."], "members": [{"member": "Al", "r²SCAN": 7.1, "HSE06": 6.9, "PBEsol": 7.3}, {"member": "Ga", "r²SCAN": 3.7, "HSE06": 4.0, "PBEsol": 3.7}, {"member": "Y", "note": "It's rough in r²SCAN and PBEsol, for a reason that its own record gives.", "r²SCAN": 25.3, "HSE06": 25.3, "PBEsol": 23.1}, {"member": "In", "r²SCAN": 21.9, "HSE06": 20.9, "PBEsol": 21.1}], "agreement": {"margin": 1.0, "all methods": {"on_each_member's_sign": {"agree": 4, "disagree": 0}, "on_each_pair's_order": {"agree": 6, "disagree": 0}}, "HSE06 against r²SCAN": {"on_each_member's_sign": {"agree": 4, "disagree": 0}, "on_each_pair's_order": {"agree": 6, "disagree": 0}, "mean_difference": -0.225, "mean_absolute_difference_as_percent_of_the_mean_size": 2.6, "mean_absolute_difference_in_changes_between_members_as_percent_of_their_mean_size": 5.2}, "PBEsol against r²SCAN": {"on_each_member's_sign": {"agree": 4, "disagree": 0}, "on_each_pair's_order": {"agree": 6, "disagree": 0}, "mean_difference": -0.7, "mean_absolute_difference_as_percent_of_the_mean_size": 5.5, "mean_absolute_difference_in_changes_between_members_as_percent_of_their_mean_size": 10.1}}}, {"quantity": "the guest's mean stiffness against being moved alone, as a change in per cent from that of the atom that it replaces", "methods_and_checks": ["Each value is from VASP's force constants in that method, our T-matrix for one defect, and phono3py's Boltzmann equation, with our own sum over the three lowest branches. HSE06 and PBEsol take part of their force constants from r²SCAN, so the three aren't independent. Scattering by free carriers is left out, and for dopants that give them the measured added resistivity is typically four times r²SCAN's. For other impurities r²SCAN's is typically off by a factor of 1.6, either way. Both missed our pass mark of 1.5."], "members": [{"member": "Al", "r²SCAN": -32.0, "HSE06": -32.0, "PBEsol": -30.0}, {"member": "Ga", "r²SCAN": -29.0, "HSE06": -32.0, "PBEsol": -31.0}, {"member": "Y", "note": "It's rough in r²SCAN and PBEsol, for a reason that its own record gives.", "r²SCAN": -16.0, "HSE06": -15.0, "PBEsol": -15.0}, {"member": "In", "r²SCAN": -10.0, "HSE06": -10.0, "PBEsol": -9.0}], "agreement": {"margin": 2.0, "all methods": {"on_each_member's_sign": {"agree": 4, "disagree": 0}, "on_each_pair's_order": {"agree": 5, "disagree": 0, "too_close_to_tell": 1}}, "HSE06 against r²SCAN": {"on_each_member's_sign": {"agree": 4, "disagree": 0}, "on_each_pair's_order": {"agree": 5, "disagree": 0, "too_close_to_tell": 1}, "mean_difference": -0.5, "mean_absolute_difference_as_percent_of_the_mean_size": 4.6, "mean_absolute_difference_in_changes_between_members_as_percent_of_their_mean_size": 15.2}, "PBEsol against r²SCAN": {"on_each_member's_sign": {"agree": 4, "disagree": 0}, "on_each_pair's_order": {"agree": 5, "disagree": 0, "too_close_to_tell": 1}, "mean_difference": 0.5, "mean_absolute_difference_as_percent_of_the_mean_size": 6.9, "mean_absolute_difference_in_changes_between_members_as_percent_of_their_mean_size": 15.2}}}]}